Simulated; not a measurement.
{"material": "amorphous SiO₂/largely crystalline HfO₂ with an oxide layer of 50% Sn and 50% W, at 10.9×10¹⁴ cations/cm²", "family": "thinner and thicker dipole layers between amorphous silica and largely crystalline hafnia", "design": {"dopant": "W", "codopant": "Sn", "share": 50, "cations": 12}, "added_cations_1e14_per_cm2": {"Sn": 5.44, "W": 5.44}, "method": "Learned potentials made this structure. NEP89 quenched the two films, and PET-MAD relaxed them, and then, with every mass set to 25 u, melted the middle of the stack at 5000 K, held it at 3200 K for 4.5 ps, cooled it to 1400 K in 9 ps and then to 100 K, and relaxed it. r²SCAN at 500 eV (PAW, Γ point, dipole correction) then relaxed it for up to 12 steps, towards 0.12 eV/Å. Atoms tagged 0 stayed where the potentials put them, and those tagged 2 moved as one body. The undoped stacks' and crystalline oxides' values were calculated beforehand in the DFT code, with the same PAW files. A threshold shift is the vacuum step of a blank, which is the same stack with a layer of HfO₂, less this stack's. The blank's layer has as many cations as this one. What HSE06 adds to the blank is taken from a blank with eight. No cell was tested for whether bonds still join the silica to the hafnia.", "check_against_measurements": "At this dose the method failed its check. With La, Al and Y, mean shifts from the blank were 0.37 V off, where predicting no shift gives 0.29, though the three came out in the measured order. From the stack with no layer, which wasn't the check's zero, they were 0.20 V off. The measured values were interpolated or scaled from other doses, and the other elements and quantities are unchecked at this one. No measured shift was compared for Sn. No measured shift was compared for W.", "limits": "There is no silicon channel, gate metal or fixed charge, and the layer was put at the interface by hand. The potentials have no explicit long-range electrostatics. PET-MAD's energies favour large dipoles more than r²SCAN's do, so it probably exaggerates differences between layers. The slab's free faces can set its gap. The melt's height is fixed by an assumed volume for each oxide, which the added thickness mostly repeats.", "note": "This is one small glass. Its step scatters from glass to glass by 0.6 to 1.2 V, depending on the layer, so only the mean of many is a prediction. A state's shares are as the DFT code divides it among the atoms, and another division would give other shares.", "zero_of_the_shifts": "The blank only adds HfO₂ to HfO₂, which should shift nothing, yet its vacuum step lies 0.41 ± 0.05 V from that of the stack with no layer, for an unknown cause. So the zero of these shifts is unsure by about that much, and those from the blank were mostly more negative than the measured ones.", "threshold_shift_of_all_cells_V": {"mean": -0.424, "standard_error": 0.084, "cells": 115, "mean_from_the_stack_with_no_layer": -0.031}, "r2SCAN": {"vacuum_step_hafnia_less_silica_eV": -2.069, "slab_gap_eV": 2.94, "highest_filled_state_shares": {"Si": 0.03, "O": 0.96, "Hf": 0.0, "W": 0.0, "Sn": 0.01}, "lowest_empty_state_shares": {"Si": 0.0, "O": 0.43, "Hf": 0.02, "W": 0.5, "Sn": 0.05}, "threshold_shift_V": 0.307, "largest_force_left_eV_per_angstrom": 0.111, "dopants": {"Sn": {"effective_coordination_number": 4.96, "oxygen_bond_angstrom": 2.021, "share_of_its_oxygens_on_Si": 0.44, "share_of_its_oxygens_on_Hf": 0.2}, "W": {"effective_coordination_number": 4.4, "oxygen_bond_angstrom": 1.829, "share_of_its_oxygens_on_Si": 0.04, "share_of_its_oxygens_on_Hf": 0.33}}, "Si_O_Si_bridges": 42, "oxygens_on_one_Si": 12, "O_O_bonds": 0}, "structure_from_the_learned_potentials": {"cell_angstrom": [10.5, 10.5, 32.0], "elements": "Si O O Si O O O O O O O O O O Si O O O O Si O Si O Si O O O Si O O Si O Si Si O O O O O Si O O Si Si Si Si Si O O O O O O Si Si O O O Si Si Si Si O O O O O O Si Si O O O O Hf O O Hf Hf O O Hf O O O O O Hf Hf O O Hf Hf O O Hf O O O O O Hf O O O Hf Hf Hf O O Hf O O O Hf O O O O O O O O Hf O Hf Hf Hf Hf O O O O O O O O Hf Hf Hf Hf O O O W Sn W O O O O O O O O Sn W O W O W Sn O O O O O O O O Sn O O O O W O O O O O Sn O O O Sn", "tags": "100111110011010010000000101011011001100100010100000110010011110011111001221221222221111112221121211121212221121212221122112211212111221212221111111111111111111111111111111111111111111111", "positions_angstrom": [[5.46, 5.219, 10.027], [6.033, 1.217, 6.467], [3.886, 8.082, 8.783], [3.828, 2.937, 11.162], [10.465, 3.462, 18.752], [0.245, 6.921, 11.885], [10.002, 0.277, 10.213], [6.753, 4.385, 10.462], [4.447, 2.524, 8.194], [1.002, 2.716, 5.431], [1.122, 4.565, 12.273], [7.853, 2.456, 11.736], [8.086, 0.843, 8.153], [1.468, 7.918, 9.888], [3.244, 1.565, 8.724], [6.092, 9.52, 8.0], [3.098, 5.083, 14.115], [9.304, 9.105, 8.202], [6.905, 5.936, 6.196], [1.547, 9.244, 6.034], [5.449, 5.414, 8.446], [9.769, 4.477, 8.663], [0.288, 3.91, 7.563], [2.596, 6.413, 6.157], [5.213, 2.131, 11.317], [10.462, 9.365, 5.755], [7.636, 9.857, 10.369], [6.982, 0.121, 7.17], [3.125, 2.991, 12.612], [4.141, 4.428, 10.589], [2.14, 1.703, 6.045], [9.155, 3.047, 16.415], [2.117, 4.015, 13.409], [4.805, 9.402, 8.971], [7.857, 9.764, 6.101], [8.953, 3.365, 9.508], [2.879, 7.564, 12.106], [8.753, 5.523, 7.973], [1.642, 5.239, 5.559], [3.724, 9.9, 15.216], [5.622, 3.816, 6.295], [9.032, 7.354, 6.138], [8.516, 5.862, 6.409], [6.405, 2.122, 12.413], [4.952, 2.414, 6.643], [10.306, 10.476, 11.805], [9.152, 8.893, 6.567], [4.192, 6.049, 6.138], [2.104, 0.169, 5.493], [2.278, 7.878, 5.452], [9.487, 4.816, 5.548], [2.851, 2.077, 10.191], [1.017, 9.419, 11.984], [5.515, 5.344, 6.81], [2.284, 7.912, 8.535], [5.017, 9.434, 10.602], [2.138, 6.531, 7.712], [2.01, 1.713, 7.681], [8.775, 10.281, 9.247], [1.445, 7.943, 11.496], [0.031, 5.385, 11.421], [8.163, 3.775, 10.872], [3.814, 0.082, 8.561], [1.738, 9.137, 7.638], [0.19, 5.227, 9.808], [8.981, 9.853, 12.528], [5.612, 6.698, 10.555], [6.7, 8.495, 12.625], [7.444, 9.853, 12.007], [0.465, 4.179, 5.973], [3.65, 2.209, 5.696], [5.396, 6.348, 13.3], [7.295, 10.145, 26.503], [2.047, 3.134, 26.52], [10.268, 3.268, 21.07], [2.048, 10.139, 26.508], [4.491, 6.631, 26.569], [1.913, 8.339, 22.372], [5.92, 3.134, 25.029], [9.735, 3.138, 26.566], [7.295, 3.141, 26.496], [0.675, 10.139, 25.037], [9.736, 6.641, 26.56], [0.219, 9.914, 18.535], [0.854, 6.629, 22.979], [0.899, 10.122, 22.918], [3.36, 6.906, 22.431], [7.085, 8.403, 22.393], [7.63, 4.89, 22.472], [2.047, 6.641, 26.519], [4.491, 3.129, 26.564], [0.677, 3.14, 25.045], [4.966, 6.436, 21.204], [4.112, 2.922, 19.29], [10.06, 4.889, 24.751], [4.486, 1.94, 17.443], [2.084, 8.387, 24.557], [3.981, 1.655, 21.897], [2.969, 9.928, 21.495], [6.097, 3.201, 13.579], [7.332, 8.388, 24.552], [2.148, 5.136, 22.469], [10.058, 8.39, 24.745], [0.395, 0.287, 15.861], [2.086, 4.891, 24.564], [8.59, 8.389, 26.134], [3.339, 1.382, 26.142], [7.68, 1.37, 22.412], [6.118, 6.52, 22.966], [7.333, 4.897, 24.548], [4.902, 10.437, 20.948], [4.49, 10.131, 26.567], [8.605, 6.792, 22.233], [9.736, 10.139, 26.56], [8.586, 1.389, 26.131], [7.33, 1.39, 24.545], [3.931, 4.573, 21.767], [7.433, 9.671, 19.111], [10.059, 1.392, 24.747], [4.804, 1.382, 24.745], [10.26, 6.093, 18.766], [4.911, 0.164, 18.893], [4.809, 4.885, 24.754], [3.339, 8.381, 26.142], [6.267, 3.122, 22.911], [2.069, 3.086, 18.951], [8.587, 4.889, 26.134], [2.077, 1.196, 22.314], [5.921, 10.135, 25.034], [1.07, 3.181, 22.802], [6.118, 10.28, 22.906], [7.486, 0.389, 16.353], [2.083, 1.394, 24.557], [4.807, 8.383, 24.751], [6.322, 4.799, 20.936], [7.297, 6.64, 26.513], [1.346, 3.157, 14.546], [0.678, 6.64, 25.042], [5.926, 6.635, 25.039], [3.342, 4.882, 26.147], [5.16, 3.136, 21.067], [1.358, 4.74, 20.645], [6.42, 1.484, 20.86], [7.979, 7.03, 18.535], [9.878, 4.747, 17.433], [4.795, 7.85, 11.837], [8.059, 1.847, 17.194], [0.42, 5.171, 16.18], [2.174, 4.936, 18.164], [8.224, 5.317, 16.969], [7.046, 8.244, 16.159], [4.78, 0.068, 16.313], [4.63, 3.251, 16.027], [5.416, 7.749, 18.006], [10.183, 8.197, 16.329], [9.139, 10.244, 19.897], [8.757, 6.761, 20.214], [6.981, 7.223, 20.591], [1.91, 6.489, 19.146], [2.504, 1.88, 17.499], [0.818, 9.296, 16.935], [4.943, 4.522, 14.529], [8.805, 3.223, 22.568], [3.068, 0.552, 14.301], [4.539, 8.837, 14.295], [6.568, 2.528, 17.863], [9.035, 4.836, 11.745], [9.012, 1.326, 18.547], [9.366, 1.427, 21.035], [5.254, 8.523, 21.346], [6.173, 7.702, 14.512], [5.92, 5.921, 15.721], [8.996, 4.923, 20.687], [5.785, 5.158, 18.394], [1.429, 7.497, 20.601], [6.542, 6.379, 17.492], [1.418, 1.964, 20.556], [6.618, 0.544, 12.758], [2.511, 9.206, 16.047], [3.638, 6.517, 19.656], [9.655, 8.276, 20.319], [1.239, 1.247, 14.356], [1.8, 7.769, 17.933], [8.314, 9.897, 21.813], [0.284, 1.264, 12.651], [6.189, 9.593, 17.593]]}, "structure_after_r2SCAN": {"cell_angstrom": [10.5, 10.5, 32.0], "elements": "Si O O Si O O O O O O O O O O Si O O O O Si O Si O Si O O O Si O O Si O Si Si O O O O O Si O O Si Si Si Si Si O O O O O O Si Si O O O Si Si Si Si O O O O O O Si Si O O O O Hf O O Hf Hf O O Hf O O O O O Hf Hf O O Hf Hf O O Hf O O O O O Hf O O O Hf Hf Hf O O Hf O O O Hf O O O O O O O O Hf O Hf Hf Hf Hf O O O O O O O O Hf Hf Hf Hf O O O W Sn W O O O O O O O O Sn W O W O W Sn O O O O O O O O Sn O O O O W O O O O O Sn O O O Sn", "tags": "100111110011010010000000101011011001100100010100000110010011110011111001221221222221111112221121211121212221121212221122112211212111221212221111111111111111111111111111111111111111111111", "positions_angstrom": [[5.48, 5.254, 10.027], [6.033, 1.217, 6.467], [3.886, 8.082, 8.783], [3.864, 2.939, 11.125], [10.693, 3.467, 18.394], [0.222, 6.922, 11.89], [10.059, 0.307, 10.146], [6.782, 4.454, 10.519], [4.447, 2.524, 8.194], [1.002, 2.716, 5.431], [1.174, 4.602, 12.286], [7.875, 2.388, 11.637], [8.086, 0.843, 8.153], [1.454, 7.906, 9.881], [3.244, 1.565, 8.724], [6.092, 9.52, 8.0], [3.192, 5.137, 14.084], [9.304, 9.105, 8.202], [6.905, 5.936, 6.196], [1.547, 9.244, 6.034], [5.449, 5.414, 8.446], [9.769, 4.477, 8.663], [0.288, 3.91, 7.563], [2.596, 6.413, 6.157], [5.233, 2.1, 11.244], [10.462, 9.365, 5.755], [7.694, 9.865, 10.336], [6.982, 0.121, 7.17], [3.198, 3.029, 12.596], [4.176, 4.436, 10.587], [2.14, 1.703, 6.045], [9.401, 3.092, 16.028], [2.201, 4.072, 13.396], [4.805, 9.402, 8.971], [7.857, 9.764, 6.101], [8.936, 3.367, 9.483], [2.867, 7.551, 12.09], [8.753, 5.523, 7.973], [1.642, 5.239, 5.559], [3.972, 9.876, 14.896], [5.622, 3.816, 6.295], [9.032, 7.354, 6.138], [8.516, 5.862, 6.409], [6.435, 2.065, 12.324], [4.952, 2.414, 6.643], [10.387, 10.538, 11.728], [9.152, 8.893, 6.567], [4.192, 6.049, 6.138], [2.104, 0.169, 5.493], [2.278, 7.878, 5.452], [9.487, 4.816, 5.548], [2.85, 2.086, 10.191], [1.041, 9.426, 11.96], [5.515, 5.344, 6.81], [2.284, 7.912, 8.535], [5.023, 9.472, 10.6], [2.138, 6.531, 7.712], [2.01, 1.713, 7.681], [8.812, 10.3, 9.216], [1.431, 7.932, 11.486], [0.046, 5.373, 11.431], [8.175, 3.764, 10.86], [3.814, 0.082, 8.561], [1.738, 9.137, 7.638], [0.186, 5.212, 9.821], [9.06, 9.997, 12.501], [5.562, 6.754, 10.511], [6.911, 8.425, 12.47], [7.541, 9.864, 11.957], [0.465, 4.179, 5.973], [3.65, 2.209, 5.696], [5.489, 6.283, 13.135], [7.578, 10.197, 26.127], [2.33, 3.186, 26.144], [10.522, 3.308, 20.703], [2.33, 10.19, 26.132], [4.773, 6.683, 26.193], [2.165, 8.383, 21.983], [6.202, 3.186, 24.653], [10.017, 3.19, 26.19], [7.577, 3.193, 26.12], [0.957, 10.191, 24.66], [10.019, 6.693, 26.184], [0.596, 9.934, 18.282], [1.128, 6.676, 22.609], [1.158, 10.173, 22.538], [3.628, 6.974, 22.031], [7.364, 8.446, 22.023], [7.898, 4.931, 22.101], [2.33, 6.693, 26.143], [4.773, 3.181, 26.188], [0.959, 3.192, 24.669], [5.253, 6.487, 20.826], [4.316, 2.921, 18.952], [10.342, 4.94, 24.375], [4.751, 1.9, 17.167], [2.366, 8.438, 24.181], [4.241, 1.705, 21.553], [3.241, 9.972, 21.143], [6.183, 3.175, 13.47], [7.614, 8.44, 24.176], [2.422, 5.192, 22.093], [10.341, 8.442, 24.369], [0.65, 0.276, 15.595], [2.369, 4.943, 24.188], [8.872, 8.441, 25.758], [3.622, 1.433, 25.766], [7.933, 1.428, 22.028], [6.394, 6.569, 22.594], [7.616, 4.948, 24.171], [5.164, 10.478, 20.61], [4.773, 10.183, 26.191], [8.899, 6.841, 21.866], [10.019, 10.191, 26.183], [8.869, 1.441, 25.754], [7.613, 1.441, 24.169], [4.212, 4.628, 21.434], [7.731, 9.724, 18.733], [10.341, 1.444, 24.37], [5.086, 1.434, 24.369], [10.501, 6.098, 18.423], [5.194, 0.164, 18.553], [5.091, 4.937, 24.378], [3.622, 8.433, 25.766], [6.536, 3.165, 22.536], [2.275, 3.026, 18.539], [8.869, 4.94, 25.758], [2.344, 1.244, 21.951], [6.204, 10.187, 24.658], [1.344, 3.233, 22.429], [6.388, 10.333, 22.526], [7.758, 0.399, 15.931], [2.366, 1.446, 24.181], [5.09, 8.434, 24.375], [6.59, 4.826, 20.583], [7.579, 6.692, 26.137], [1.5, 3.138, 14.524], [0.96, 6.691, 24.666], [6.208, 6.687, 24.663], [3.625, 4.934, 25.771], [5.406, 3.185, 20.702], [1.631, 4.777, 20.262], [6.667, 1.538, 20.486], [8.263, 7.085, 18.206], [10.114, 4.767, 17.053], [4.77, 7.907, 11.812], [8.343, 1.84, 16.79], [0.6, 5.296, 15.792], [2.38, 4.893, 17.773], [8.463, 5.359, 16.667], [7.299, 8.234, 15.864], [5.051, 0.04, 15.966], [4.802, 3.297, 15.847], [5.677, 7.788, 17.721], [10.392, 8.24, 16.102], [9.43, 10.288, 19.524], [9.069, 6.803, 19.862], [7.268, 7.251, 20.245], [2.166, 6.431, 18.792], [2.768, 1.754, 17.175], [1.098, 9.289, 16.656], [5.056, 4.552, 14.343], [9.073, 3.261, 22.214], [3.327, 0.52, 13.966], [4.761, 8.769, 13.982], [6.861, 2.464, 17.539], [9.078, 4.764, 11.779], [9.366, 1.276, 18.078], [9.575, 1.503, 20.611], [5.54, 8.569, 20.974], [6.426, 7.613, 14.256], [6.157, 5.9, 15.506], [9.257, 4.954, 20.338], [6.05, 5.177, 18.144], [1.709, 7.485, 20.232], [6.79, 6.404, 17.242], [1.656, 1.985, 20.196], [6.624, 0.49, 12.702], [2.776, 9.183, 15.733], [3.894, 6.463, 19.291], [9.946, 8.331, 19.977], [1.521, 1.257, 14.122], [2.06, 7.725, 17.582], [8.584, 9.952, 21.432], [0.452, 1.34, 12.498], [6.476, 9.611, 17.242]]}, "run_times": ["melt and quench of 2 cells with the learned potential PET-MAD, 64 runs (186 atoms): 2,515 to 9,291 s each on 4 vCPUs (AMD EPYC, Intel Xeon).", "r²SCAN relaxation, 127 runs (186 atoms): 167 to 864 s each on 16 vCPUs (AMD EPYC, Intel Xeon).", "HSE06 single point, 4 runs (186 atoms): 613 to 890 s each on 16 vCPUs (AMD EPYC)."]}